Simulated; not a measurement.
{"formula": "SrTe2", "space_group": "I4/mcm", "property": "band gap under pressure", "method": {"name": "r²SCAN+rVV10, from cells of slightly less and more volume with the shape and atoms relaxed, at 0 K", "program": "dft", "known_error": "In our tests of r²SCAN on nine mostly stiff crystals without moments, the gap's dE/d ln V was on average 1.0 eV from the measured one and its dE/dP 7 meV per GPa, though a soft crystal's error per GPa can be many times that."}, "notes": ["The slopes leave out spin–orbit coupling, which can change them.", "The remaining notes are on the crystal's structure and ground state.", "Without spin–orbit coupling, a narrow gap in r²SCAN+rVV10 of a compound of Sb, Te, Hg or Tl can be too wide as well as too narrow."], "caution": "Some of these results are doubtful; see the notes after them.", "values": {"gap_slope_with_pressure_meV_per_GPa": -16.6, "gap_slope_with_log_volume_eV": 0.6, "least_direct_gap_slope_with_log_volume_eV": -0.53, "hydrostatic_bulk_modulus_GPa": 36.4}, "structure": {"cell": {"a": 7.025, "c": 8.377}, "sites": [["Sr", "4a", 0, 0, 0.25], ["Te", "8h", 0.1403, 0.6403, 0]], "relaxed_in": "r²SCAN+rVV10", "starting_structure": "a calculated one, made by putting other elements into a structure from the Materials Project or the Crystallography Open Database and relaxing it with the learned potential PET-OMat"}, "ground_state": {"method": "r²SCAN+rVV10", "program": "dft", "energy_above_hull_meV_per_atom": 13, "band_gap_eV": 0.53, "band_gap_with_spin_orbit_eV": 0.48, "magnetic_order": "none"}, "notes_on_the_results": {"notes": ["With 2% less and more volume (steps of 0.02 in ln V), and the shape and atoms relaxed, the pressure changes by +0.76 and −0.69 GPa, which is a bulk modulus of 36.4 GPa. Each 1% of volume changes a by 0.27% and c by 0.46%.", "The r²SCAN+rVV10 gap changes by −12 meV when squeezed and by +12 meV when stretched, so dE/d ln V is 0.60 eV and dE/dP is −16.6 meV per GPa.", "The least direct gap changes by +11 meV when squeezed and by −10 meV when stretched, so its dE/d ln V is −0.53 eV and its dE/dP is 14.6 meV per GPa.", "A slope of under 1 eV in the volume is within the method's error, so even its sign is unsure."]}, "run_times": {"this_property": ["r²SCAN+rVV10 relaxation in a fixed cell, 5 runs (6 atoms, 192 k-points): from 12 s (1 step) to 20 s (3 steps) on 4 vCPUs (AMD EPYC), summing to 77 s.", "r²SCAN+rVV10 single point with band energies, 3 runs (6 atoms, 5×5×5 k-mesh, bands at 40 k-points): 11 to 13 s each on 4 vCPUs (AMD EPYC), summing to 36 s.", "Together these used 7.5 vCPU-minutes."]}}